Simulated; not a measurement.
{"formula": "Mn5Pd15B", "space_group": "P4/mmm", "property": "relaxed structure and formation energy", "method": {"name": "r²SCAN", "program": "dft", "known_error": "On magnetic metals in our tests, it missed measured formation enthalpies by 0.08 eV per atom and volumes by 2% on average. Its competing phases and elements may have used any of our builds. Put on one zero, their energies agreed within 0.13 meV per atom in nine of ten, but about one magnetic run in fifty ended in another state."}, "notes": ["A learned potential took the relaxation's first steps, and DFT finished it. No distortion of lower symmetry was looked for, except any that an order of spins or orbitals brings, so the crystal may be unstable against one.", "The hull is built from a list of measured and predicted phases of these elements, in the same method. Most of those were relaxed by a learned potential and then loosely by DFT, which in a few left the potential's cell as it was.", "In our tests the cohesive energies of 22 transition metals missed by 0.4 eV per atom on average, and a compound carries its elements' errors in proportion.", "The states at the Fermi level are averaged over about 0.1 eV.", "A label such as Mn1 counts that element's sites, in the structure's order.", "Our list of phases has no other structure of this formula, so none was compared.", "The relaxed crystal is itself among the listed phases, one from the Materials Project.", "r²SCAN can give a metal moments that are too large, or that the real one lacks, and can choose the wrong order."], "caution": "Some of these results are doubtful; see the notes after them.", "structure": {"cell": {"a": 4.033, "c": 19.008}, "sites": [["Mn", "1a", 0, 0, 0], ["Mn", "2g", 0, 0, 0.1958], ["Mn", "2g", 0, 0, 0.3901], ["Pd", "1c", 0.5, 0.5, 0], ["Pd", "2e", 0, 0.5, 0.5], ["Pd", "2h", 0.5, 0.5, 0.1953], ["Pd", "2h", 0.5, 0.5, 0.3924], ["Pd", "4i", 0, 0.5, 0.0975], ["Pd", "4i", 0, 0.5, 0.2939], ["B", "1d", 0.5, 0.5, 0.5]], "relaxed_in": "r²SCAN", "before_relaxation": {"source": "a calculated one from the Materials Project", "space_group": "P4/mmm", "cell": {"a": 4.045, "c": 19.321}, "sites": [["Mn", "1a", 0, 0, 0], ["Mn", "2g", 0, 0, 0.1955], ["Mn", "2g", 0, 0, 0.3903], ["Pd", "1c", 0.5, 0.5, 0], ["Pd", "2e", 0, 0.5, 0.5], ["Pd", "2h", 0.5, 0.5, 0.1954], ["Pd", "2h", 0.5, 0.5, 0.3928], ["Pd", "4i", 0, 0.5, 0.0976], ["Pd", "4i", 0, 0.5, 0.2939], ["B", "1d", 0.5, 0.5, 0.5]]}}, "values": {"formation_energy_eV_per_atom": -0.357, "energy_above_hull_meV_per_atom": 45, "cohesive_energy_eV_per_atom": 4.35, "band_gap_eV": 0.0, "states_at_fermi_level_per_eV_per_atom": 0.62, "unenhanced_sommerfeld_coefficient_mJ_per_K2_per_mol_of_atoms": 1.46, "density_g_per_cm3": 10.11, "volume_Å3_per_atom": 14.72, "magnetic_order": "ferromagnetic", "kind_of_order_is_decided_in_this_method": false, "net_moment_μB_per_formula_unit": 23.92, "dimensions_of_bonding": 3, "is_polar": false, "nearest_neighbours_Å": {"Pd–B": 2.02, "Mn–Pd": 2.72, "Pd–Pd": 2.74}, "neighbours": {"Mn1 and Mn2": "12 Pd at 2.74 to 2.85 Å [cuboctahedron]", "Mn3": "12 Pd (4 at 2.72, 4 at 2.85 and 4 at 2.90 Å) [cuboctahedron]", "Pd1 and Pd3": "8 Pd at 2.74 to 2.75 Å and 4 Mn at 2.85 Å [cuboctahedron]", "Pd2": "2 B at 2.02 Å (180° apart), 8 Pd (4 at 2.85 and 4 at 2.87 Å) and 4 Mn at 2.90 Å", "Pd4": "1 B at 2.04 Å, 8 Pd (4 at 2.75 and 4 at 2.87 Å) and 4 Mn at 2.85 Å", "Pd5 and Pd6": "4 Mn at 2.72 to 2.75 Å and 8 Pd at 2.74 to 2.85 Å [cuboctahedron]", "B": "6 Pd (4 at 2.02 and 2 at 2.04 Å) [BPd₆ octahedron]"}, "shortest_distances_of_other_pairs_Å": {"Mn–Mn": 3.69}, "lowest_mixture_of_other_formulas": [{"formula": "MnPd3", "space_group": "I4/mmm", "share_of_atoms": 0.571, "formation_energy_eV_per_atom": -0.364, "structure_is_from": "the Materials Project"}, {"formula": "Mn2Pd6B", "space_group": "Fm-3m", "share_of_atoms": 0.429, "formation_energy_eV_per_atom": -0.452, "structure_is_from": "Alexandria"}], "energy_above_that_mixture_meV_per_atom": 45}, "notes_on_the_results": {"notes": ["The formation energy is relative to antiferromagnetic δ-Mn (lower in r²SCAN than its usual form), fcc Pd (ferromagnetic in r²SCAN, unlike the real metal; the moments lower that metal by about 10 meV per Pd atom) and α-rhombohedral B.", "The magnetic order is undecided, since the lowest states are too close to rank with confidence."]}, "run_times": {"relaxation_and_ground_state": ["The learned potential PET-OMat, first guess at the structure, which DFT may not use (21 atoms): 7 s on 4 vCPUs (AMD EPYC).", "r²SCAN single point, 21 runs (spin-polarised): from 29 s (21 atoms, 162 k-points, light settings) to 5.8 min (21 atoms, 784 k-points) on 4 vCPUs, summing to 42 min.", "r²SCAN single point, 14 runs (spin-polarised): from 14 s (21 atoms, 144 k-points, light settings) to 2.9 min (21 atoms, 864 k-points) on 16 vCPUs, summing to 13 min.", "r²SCAN single point (84 atoms, 64 k-points, spin-polarised, light settings): 10 s on one H100 GPU.", "r²SCAN relaxation (21 atoms, 128 k-points, spin-polarised, 4 steps): 77 s on 16 vCPUs (AMD EPYC).", "r²SCAN single point with band energies (21 atoms, 784 k-points, bands at 96 k-points, spin-polarised): 82 s on 16 vCPUs (AMD EPYC).", "Together these used 7.0 vCPU-hours and 10 s of an H100."]}}